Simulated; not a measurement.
{"formula": "NaBF4", "space_group": "Cmcm", "property": "relaxed structure and ground state", "method": {"name": "HSEsol", "program": "dft", "in_general": "The crystal is relaxed with density functional theory in a plane-wave PAW code, using HSEsol, a hybrid of PBEsol with a quarter of exact exchange at short range, with spin. DFT starts from a learned potential's guess (PET-MAD or PET-OMat) where that lies near the starting structure, and from the starting structure too where the guess goes far. A few collinear magnetic orders are tried wherever a moment survives, and the relaxation keeps the starting symmetry unless such an order lowers it. All this is at 0 K, for perfectly ordered crystals, without zero-point energy, spin–orbit coupling, a Hubbard U or long-range dispersion forces. Here r²SCAN relaxes each crystal first and searches its magnetic orders. HSEsol then relaxes it again on a coarser k-mesh, and its energy is corrected to the usual mesh by the change that r²SCAN shows between the two. In HSE06, where we tested it, that leaves an error of about 2 meV per atom in an insulator, and up to 20 in a metal. Where both functionals give a crystal no moments and a gap of over 0.15 eV, and r²SCAN shows that the coarser mesh displaces its structure, that is corrected in the same way.", "caveats": ["HSEsol keeps HSE06's screening length, which HSE06's authors chose partly by its agreement with 13 solids' measured band gaps, and this crystal may have been among them."]}, "values": {"volume_Å3_per_atom": 11.82, "density_g_per_cm3": 2.57, "formation_energy_eV_per_atom": -3.129, "band_gap_eV": 10.41, "least_direct_gap_eV": 10.65, "magnetic_order": "none"}, "structure": {"cell": {"a": 6.804, "b": 6.135, "c": 6.797}, "sites": [["Na", "4c", 0, 0.1516, 0.25], ["B", "4c", 0, 0.6567, 0.25], ["F", "8f", 0, 0.2097, 0.5842], ["F", "8g", 0.166, 0.5247, 0.25]], "relaxed_in": "HSEsol", "starting_structure": "a measured one from the Crystallography Open Database", "before_relaxation": {"space_group": "Cmcm", "cell": {"a": 6.837, "b": 6.262, "c": 6.792}, "sites": [["Na", "4c", 0, 0.1552, 0.25], ["B", "4c", 0, 0.6608, 0.25], ["F", "8f", 0, 0.208, 0.5846], ["F", "8g", 0.1644, 0.5312, 0.25]]}}, "measured": ["Measured at an unlisted temperature: a = 6.837 Å, b = 6.262 Å and c = 6.792 Å (Brunton, Acta Crystallographica B, 1968; COD 9007507). The relaxed volume is 2.4% smaller. In the measured cell, the relaxed fractional coordinates put every atom within 0.05 Å of its measured place."], "notes_on_the_results": {"notes": ["Relaxed NaBF₄: space group Cmcm, 12 atoms in the primitive cell, 11.82 Å³ per atom, 2.57 g/cm³", "Neighbours: Na has 8 F at 2.30 to 2.55 Å. B has 4 F at 1.39 Å. F1 has 1 B at 1.39 Å and 2 Na at 2.30 and 2.49 Å. F2 has 1 B at 1.39 Å and 2 Na at 2.40 and 2.55 Å. The shortest Na–Na distance is 3.87 Å.", "Formation energy: −3.129 eV per atom, from bcc Na (space group Im-3m), α-rhombohedral B (space group R-3m) and F₂ molecules.", "Magnetism: no moments.", "r²SCAN had relaxed the crystal to 11.62 Å³ per atom.", "Band gap (HSEsol): 10.41 eV, indirect, from the zone-boundary point k = (1, 0, 0) to Γ. The least direct gap is 10.65 eV, at Γ. On this structure r²SCAN's gap is 9.04 eV, and its least direct gap is 9.29 eV. Here k is in the reciprocal axes of the conventional cell."]}, "run_times": {"this_calculation": ["r²SCAN single point, 4 runs (12 atoms): from 5 s (32 k-points) to 19 s (256 k-points) on 4 vCPUs, summing to 43 s.", "r²SCAN relaxation (12 atoms, 72 k-points, 6 steps): 10 s on 4 vCPUs (AMD EPYC).", "HSEsol relaxation (12 atoms, 32 k-points, 5 steps): 41 s on 16 vCPUs (AMD EPYC).", "r²SCAN single point with band energies, 2 runs (12 atoms, 72 k-points): 6 s (bands at 16 k-points) and 18 s (bands at 100 k-points) on 4 vCPUs (Intel Xeon).", "HSEsol single point with band energies (12 atoms, 32 k-points, bands at 1 k-point): 8 s on 16 vCPUs (AMD EPYC).", "Together these used 18 vCPU-minutes."]}}